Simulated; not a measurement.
{"formula": "TiNiB3", "space_group": "Cmcm", "property": "orbital make-up of the electronic states", "method": {"name": "r²SCAN, with Löwdin's projections of the states", "program": "our DFT code", "known_error": "In our tests on 61 crystals, our DFT code and VASP agreed within 0.05 eV on a centre and 1 point on a share nine times in ten, but another choice of orbitals often changes a share by 10 to 60% of itself, and typically moves a centre by 0.1 eV, or by 0.3 for an early metal's d and 0.7 for a metal's p."}, "notes": ["Our DFT code projects the states on free atoms' orbitals, made orthogonal by Löwdin's method, and our own script averages over energy, so counts and shares are approximate.", "A shell's centre is the mean energy of the middle 80% of its filled states, over all its element's atoms, and its marks are the means around their 10% and 90% points. Its count includes its share of the bonds, so a formally empty shell has one too.", "Energies are from the Fermi level, and states are counted down to −12 eV, or −17 for Ti 3d and B 2p. A shell may have gaps between its marks, so its centre is a mean and needn't be a level. Weight in a distant band can pull a mark far out, and the centre too.", "Densities of states are of both spins, and are converged to about 5%, except beside narrow peaks and in dips. Those at the Fermi level are averaged over about 0.1 eV, so beside a steep edge they take in its tail.", "The rest of the states lies in shells that aren't named, such as most elements' outer s, or in no orbital, as between the atoms. Most metals' empty p shells aren't projected on, so their neighbours' counts and shares take in part of that weight."], "caution": "The crystal's structure or ground state is in some doubt; see the notes after the results.", "values": {"filled_shells": {"Ti 3d": {"electrons_per_atom": 2.9, "centre_eV": -3.33, "lower_mark_eV": -8.5, "upper_mark_eV": -0.6}, "Ni 3d": {"electrons_per_atom": 8.7, "centre_eV": -2.93, "lower_mark_eV": -5.1, "upper_mark_eV": -1.3}, "B 2p": {"electrons_per_atom": 2.6, "centre_eV": -5.35, "lower_mark_eV": -10.0, "upper_mark_eV": -2.2}}, "states_at_the_fermi_level_per_eV_per_atom": 0.32, "mean_states_per_eV_per_atom_in_ranges_from_the_fermi_level": {"−1.5 to 0 eV": 0.27, "−0.3 to 0 eV": 0.37, "0 to 0.3 eV": 0.39, "0 to 1.5 eV": 0.31}, "shares_at_the_fermi_level_percent": {"Ti 3d": 36, "Ni 3d": 36, "B 2p": 24, "the rest": 4}, "states_at_the_fermi_level_per_eV_per_atom_of_its_element": {"Ti 3d": 0.57, "Ni 3d": 0.57, "B 2p": 0.13}}, "structure": {"cell": {"a": 3.148, "b": 17.602, "c": 3}, "sites": [["Ti", "4c", 0, 0.0757, 0.25], ["Ni", "4c", 0, 0.7934, 0.25], ["B", "4c", 0, 0.3751, 0.25], ["B", "4c", 0, 0.475, 0.25], ["B", "4c", 0, 0.6767, 0.25]], "relaxed_in": "r²SCAN", "starting_structure": "a calculated one from the Alexandria database"}, "ground_state": {"method": "r²SCAN", "program": "our DFT code", "energy_above_hull_meV_per_atom": 46, "magnetic_order": "ferromagnetic", "kind_of_order_is_decided_in_this_method": false}, "notes_on_the_results": {"notes": ["Within 1.5 eV of the Fermi level the density of states, per eV and atom and averaged over about 0.1 eV, is highest (0.76) at the lower end of that range. Within 1.5 eV of the Fermi level it is lowest (0.14) at −0.85 eV.", "The remaining notes are on the crystal's structure and ground state.", "The magnetic order is undecided, since the lowest states are too close to rank with confidence. DFT often gives a metal weak moments that the real one lacks, so this one's may not be real."]}, "run_times": {"this_property": ["Our DFT code, r²SCAN single point with density of states (10 atoms, 1,452 k-points, 9,702-point k-mesh for the density of states, spin-polarised): 82 s on 16 vCPUs (AMD EPYC)."]}}